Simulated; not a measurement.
{"material": "amorphous SiO₂/largely crystalline HfO₂ with an oxide layer of 50% Eu and 50% La", "family": "dipole layers between amorphous silica and largely crystalline hafnia", "design": {"dopant": "La", "codopant": "Eu", "share": 50}, "added_cations_1e14_per_cm2": {"Eu": 3.63, "La": 3.63}, "method": "Learned potentials made this structure. NEP89 quenched the two films, and PET-MAD relaxed them, and then, with every mass set to 25 u, melted the middle of the stack at 5000 K, held it at 3200 K for 4.5 ps, cooled it to 1400 K in 9 ps and then to 100 K, and relaxed it. r²SCAN in VASP at 420 eV (PAW, Γ point, dipole correction) then relaxed it for up to 12 steps, towards 0.12 eV/Å. Atoms tagged 0 stayed where the potentials put them, and those tagged 2 moved as one body. A threshold shift is the vacuum step of a blank, which is the same stack with a layer of HfO₂, less this stack's. The learned potential is poor for open 4f shells, so it melted Y in place of Eu, and only the DFT relaxation tells the two apart. There Eu is trivalent, with its 4f electrons held in the core, so their levels are left out of the gap. Our DFT code has no PAW file of Eu, Gd or Yb with 4f in the core, so VASP calculated these cells. The undoped ones are our DFT code's.", "check_against_measurements": "This method missed its check: for six elements, differences between mean shifts were 0.32 V off, where 0.25 was allowed and predicting no change gives 0.44. That supports a large change's direction, and not its size. The other quantities are unchecked. No measured shift was compared for Eu.", "limits": "There is no silicon channel, gate metal or fixed charge, and the layer was put at the interface by hand. The potentials have no explicit long-range electrostatics. PET-MAD's energies favour large dipoles more than r²SCAN's do, so it probably exaggerates differences between layers. The slab's free faces can set its gap. The melt's height is fixed by an assumed volume for each oxide, which the added thickness mostly repeats.", "note": "This is one small glass. Its step scatters from glass to glass by 0.6 to 1.2 V, depending on the layer, so only the mean of many is a prediction. A state's shares are of its weight inside VASP's PAW spheres, and another division would give other shares.", "zero_of_the_shifts": "The blank only adds HfO₂ to HfO₂, which should shift nothing, yet its vacuum step lies 0.26 ± 0.05 V from that of the stack with no layer, for an unknown cause. So the zero of these shifts is unsure by about that much, and those from the blank were mostly more negative than the measured ones.", "threshold_shift_of_all_cells_V": {"mean": -0.536, "standard_error": 0.068, "cells": 127, "mean_from_the_stack_with_no_layer": -0.275}, "r2SCAN": {"vacuum_step_hafnia_less_silica_eV": -1.236, "slab_gap_eV": 4.315, "highest_filled_state_shares": {"Si": 0.0, "O": 0.94, "Hf": 0.06, "Eu": 0.0, "La": 0.0}, "lowest_empty_state_shares": {"Si": 0.0, "O": 0.13, "Hf": 0.87, "Eu": 0.0, "La": 0.0}, "threshold_shift_V": -0.365, "largest_force_left_eV_per_angstrom": 0.298, "dopants": {"Eu": {"effective_coordination_number": 5.26, "oxygen_bond_angstrom": 2.303, "share_of_its_oxygens_on_Si": 0.61, "share_of_its_oxygens_on_Hf": 0.39}, "La": {"effective_coordination_number": 5.34, "oxygen_bond_angstrom": 2.419, "share_of_its_oxygens_on_Si": 0.62, "share_of_its_oxygens_on_Hf": 0.38}}, "Si_O_Si_bridges": 39, "oxygens_on_one_Si": 18, "O_O_bonds": 0}, "structure_from_the_learned_potentials": {"cell_angstrom": [10.5, 10.5, 29.0], "elements": "Si Si Si Si O Si O O O O O O O O Si O Si O O O O Si Si O Si O Si Si O Si O Si O O Si O O Si Si O Si O O O Si O Si O O O O O O O O Si O O O Si O O O O O O Si O O O Si O O O O Hf Hf Hf O O Hf O Hf O Hf O O Hf O O Hf Hf O O Hf Hf O O Hf Hf O O O O Hf O O Hf O Hf O O Hf O O O O O O O Hf O O O O Hf Hf O O O O O Hf Hf O O O O O O O O Hf Hf O Eu La La O O O O O La O La O O O Eu Eu O O Eu", "tags": "10110101010010101001100110010000001010010001110011011111001011010101111012222222211112211112212111111122111221212121221211121121221112221212222211111111111111111111", "positions_angstrom": [[4.5, 10.36, 13.228], [0.029, 0.477, 6.008], [4.385, 1.236, 10.683], [1.445, 1.001, 9.649], [0.359, 4.674, 5.369], [7.272, 9.915, 14.557], [9.82, 3.483, 7.391], [8.617, 1.435, 11.817], [0.684, 6.24, 7.579], [7.201, 2.397, 18.809], [0.181, 1.954, 5.357], [3.672, 9.9, 7.66], [9.963, 7.866, 9.656], [10.15, 7.222, 5.38], [4.351, 3.944, 9.297], [7.643, 7.976, 5.458], [10.204, 6.417, 8.953], [6.54, 6.491, 7.256], [8.519, 3.264, 5.088], [4.894, 10.476, 9.818], [3.906, 9.146, 12.385], [5.299, 6.483, 8.268], [2.772, 0.63, 7.059], [5.099, 6.531, 13.782], [9.044, 1.679, 10.31], [7.267, 3.893, 7.31], [9.726, 9.904, 8.529], [3.574, 6.109, 13.416], [4.418, 3.445, 7.76], [9.18, 8.419, 5.885], [9.658, 9.838, 5.209], [4.358, 3.107, 6.189], [4.987, 6.878, 5.177], [2.139, 1.494, 8.287], [2.339, 4.444, 17.358], [1.559, 10.446, 6.217], [3.002, 8.621, 10.016], [0.732, 6.16, 5.949], [6.57, 6.749, 5.668], [5.234, 8.004, 8.864], [3.713, 6.039, 5.84], [9.44, 8.628, 7.504], [3.912, 6.239, 7.444], [4.932, 2.657, 10.167], [4.18, 9.214, 9.066], [3.057, 6.752, 11.99], [8.556, 4.02, 8.265], [9.779, 0.637, 7.453], [3.431, 0.603, 14.158], [8.771, 5.153, 14.739], [2.232, 6.563, 5.447], [0.237, 1.933, 10.266], [5.336, 5.281, 9.373], [4.96, 1.063, 12.198], [8.407, 2.907, 9.465], [9.683, 5.575, 11.726], [7.074, 5.351, 5.017], [8.817, 5.601, 8.588], [10.475, 2.755, 13.967], [9.993, 3.36, 5.78], [0.119, 5.5, 10.313], [2.687, 1.188, 10.748], [3.708, 4.437, 5.492], [0.71, 10.079, 9.334], [3.584, 1.677, 6.1], [3.394, 4.463, 13.257], [7.146, 3.866, 5.686], [2.904, 4.22, 9.906], [8.805, 6.903, 12.025], [8.762, 0.1, 9.679], [2.734, 8.316, 11.612], [5.812, 2.971, 5.456], [2.263, 3.368, 18.6], [0.796, 6.768, 23.93], [7.8, 6.768, 23.923], [4.299, 0.149, 22.452], [6.048, 2.813, 23.553], [7.799, 0.151, 22.454], [6.049, 4.284, 22.16], [9.551, 6.812, 21.967], [9.548, 2.813, 23.559], [4.498, 7.51, 18.897], [7.058, 1.173, 16.822], [4.226, 0.242, 20.357], [8.67, 7.863, 16.817], [6.05, 6.812, 21.967], [9.549, 4.284, 22.168], [3.119, 0.428, 16.135], [5.24, 1.51, 16.231], [2.174, 8.665, 19.246], [9.352, 1.67, 19.742], [7.799, 5.399, 22.45], [7.795, 3.961, 23.98], [9.596, 0.778, 18.005], [0.799, 5.401, 22.455], [7.539, 4.71, 16.323], [3.965, 9.127, 16.723], [6.326, 4.127, 14.826], [2.702, 6.732, 19.772], [2.806, 1.892, 19.793], [0.866, 5.776, 20.26], [6.053, 4.989, 17.775], [2.545, 1.564, 21.97], [2.548, 9.537, 22.169], [9.536, 5.383, 19.494], [0.781, 0.766, 20.053], [7.527, 9.614, 16.192], [0.797, 0.151, 22.455], [6.05, 1.561, 21.97], [4.16, 9.402, 18.684], [2.545, 6.815, 21.972], [7.689, 5.165, 20.29], [4.299, 5.4, 22.451], [9.827, 8.514, 18.313], [4.3, 6.766, 23.925], [1.275, 8.769, 12.068], [9.548, 9.535, 22.164], [4.3, 3.958, 23.978], [2.87, 0.614, 18.268], [6.05, 9.533, 22.163], [6.09, 1.151, 19.895], [2.436, 5.975, 17.962], [7.885, 0.392, 20.396], [0.798, 1.518, 23.93], [0.944, 4.45, 16.521], [5.863, 4.459, 19.609], [2.548, 2.813, 23.555], [7.003, 6.85, 15.95], [7.797, 9.21, 23.98], [0.796, 9.211, 23.981], [3.7, 4.493, 16.458], [8.237, 2.817, 16.389], [0.71, 9.892, 18.347], [2.547, 8.063, 23.557], [4.299, 9.208, 23.979], [0.799, 3.961, 23.983], [9.836, 3.505, 19.249], [7.799, 1.518, 23.929], [4.24, 5.384, 20.325], [4.298, 1.516, 23.924], [2.549, 4.286, 22.166], [9.548, 1.564, 21.973], [6.049, 8.062, 23.553], [9.548, 8.062, 23.553], [8.694, 4.337, 11.896], [4.333, 3.14, 14.902], [4.528, 6.763, 16.446], [1.684, 3.801, 11.699], [7.664, 0.989, 14.66], [8.894, 5.923, 17.68], [0.445, 5.488, 12.771], [1.202, 10.338, 16.452], [4.71, 2.739, 19.79], [0.186, 2.2, 16.09], [2.662, 6.583, 14.688], [9.616, 9.054, 11.701], [5.694, 9.804, 14.159], [5.965, 10.428, 18.334], [8.003, 8.851, 13.612], [7.305, 6.602, 13.74], [8.427, 2.931, 13.533], [9.933, 7.68, 15.455], [2.503, 2.28, 15.919], [0.474, 5.896, 14.912]]}, "structure_after_r2SCAN": {"cell_angstrom": [10.5, 10.5, 29.0], "elements": "Si Si Si Si O Si O O O O O O O O Si O Si O O O O Si Si O Si O Si Si O Si O Si O O Si O O Si Si O Si O O O Si O Si O O O O O O O O Si O O O Si O O O O O O Si O O O Si O O O O Hf Hf Hf O O Hf O Hf O Hf O O Hf O O Hf Hf O O Hf Hf O O Hf Hf O O O O Hf O O Hf O Hf O O Hf O O O O O O O Hf O O O O Hf Hf O O O O O Hf Hf O O O O O O O O Hf Hf O Eu La La O O O O O La O La O O O Eu Eu O O Eu", "tags": "10110101010010101001100110010000001010010001110011011111001011010101111012222222211112211112212111111122111221212121221211121121221112221212222211111111111111111111", "positions_angstrom": [[4.579, 10.332, 13.194], [0.029, 0.477, 6.008], [4.415, 1.245, 10.679], [1.461, 1.008, 9.654], [0.359, 4.674, 5.369], [7.363, 9.878, 14.515], [9.82, 3.483, 7.391], [8.656, 1.478, 11.81], [0.684, 6.24, 7.579], [7.381, 2.625, 18.928], [0.181, 1.954, 5.357], [3.672, 9.9, 7.66], [9.991, 7.887, 9.635], [10.15, 7.222, 5.38], [4.359, 3.946, 9.295], [7.643, 7.976, 5.458], [10.207, 6.426, 8.947], [6.54, 6.491, 7.256], [8.519, 3.264, 5.088], [4.921, 10.49, 9.803], [4.028, 9.135, 12.305], [5.299, 6.483, 8.268], [2.772, 0.63, 7.059], [5.235, 6.489, 13.712], [9.059, 1.689, 10.296], [7.267, 3.893, 7.31], [9.726, 9.904, 8.529], [3.701, 6.121, 13.355], [4.418, 3.445, 7.76], [9.18, 8.419, 5.885], [9.658, 9.838, 5.209], [4.358, 3.107, 6.189], [4.987, 6.878, 5.177], [2.139, 1.494, 8.287], [2.53, 4.481, 17.332], [1.559, 10.446, 6.217], [3.018, 8.634, 9.988], [0.732, 6.16, 5.949], [6.57, 6.749, 5.668], [5.255, 8.009, 8.859], [3.713, 6.039, 5.84], [9.44, 8.628, 7.504], [3.912, 6.239, 7.444], [4.956, 2.669, 10.169], [4.206, 9.224, 9.055], [3.14, 6.763, 11.95], [8.556, 4.02, 8.265], [9.779, 0.637, 7.453], [3.48, 0.507, 14.134], [8.998, 5.103, 14.82], [2.232, 6.563, 5.447], [0.251, 1.945, 10.255], [5.345, 5.281, 9.371], [4.998, 1.08, 12.195], [8.42, 2.938, 9.488], [9.77, 5.627, 11.724], [7.074, 5.351, 5.017], [8.817, 5.601, 8.588], [10.638, 2.69, 13.888], [9.993, 3.36, 5.78], [0.122, 5.485, 10.292], [2.713, 1.183, 10.745], [3.708, 4.437, 5.492], [0.713, 10.095, 9.344], [3.584, 1.677, 6.1], [3.471, 4.482, 13.19], [7.146, 3.866, 5.686], [2.911, 4.208, 9.901], [9.033, 7.02, 12.041], [8.764, 0.125, 9.669], [2.81, 8.322, 11.586], [5.812, 2.971, 5.456], [2.443, 3.402, 18.562], [1.0, 6.889, 23.852], [8.004, 6.889, 23.845], [4.504, 0.27, 22.375], [6.253, 2.934, 23.475], [8.003, 0.272, 22.376], [6.253, 4.405, 22.082], [9.755, 6.934, 21.89], [9.752, 2.934, 23.482], [4.695, 7.591, 18.862], [7.185, 1.139, 16.731], [4.439, 0.317, 20.298], [8.786, 7.88, 16.822], [6.254, 6.933, 21.89], [9.754, 4.405, 22.091], [3.266, 0.434, 16.113], [5.378, 1.488, 16.166], [2.373, 8.717, 19.182], [9.559, 1.767, 19.706], [8.004, 5.52, 22.372], [7.999, 4.082, 23.902], [9.81, 0.855, 17.988], [1.003, 5.522, 22.378], [7.72, 4.716, 16.344], [4.173, 9.175, 16.701], [6.547, 4.182, 14.792], [2.914, 6.791, 19.709], [3.006, 1.94, 19.735], [1.072, 5.866, 20.213], [6.234, 5.039, 17.76], [2.75, 1.685, 21.893], [2.752, 9.658, 22.091], [9.741, 5.468, 19.466], [0.969, 0.811, 20.038], [7.62, 9.576, 16.153], [1.001, 0.272, 22.378], [6.255, 1.682, 21.892], [4.348, 9.467, 18.646], [2.749, 6.936, 21.894], [7.897, 5.283, 20.238], [4.503, 5.521, 22.374], [9.979, 8.56, 18.285], [4.505, 6.887, 23.848], [1.375, 8.794, 12.088], [9.752, 9.656, 22.086], [4.504, 4.08, 23.901], [3.056, 0.655, 18.226], [6.254, 9.654, 22.086], [6.287, 1.258, 19.844], [2.624, 6.025, 17.913], [8.084, 0.502, 20.333], [1.002, 1.64, 23.853], [1.136, 4.449, 16.494], [6.092, 4.488, 19.582], [2.753, 2.934, 23.478], [7.178, 6.824, 15.929], [8.002, 9.331, 23.903], [1.0, 9.332, 23.903], [3.891, 4.516, 16.43], [8.355, 2.791, 16.388], [0.865, 9.924, 18.338], [2.752, 8.184, 23.479], [4.504, 9.329, 23.902], [1.003, 4.082, 23.905], [10.034, 3.598, 19.211], [8.003, 1.639, 23.852], [4.456, 5.462, 20.267], [4.502, 1.638, 23.847], [2.753, 4.407, 22.089], [9.752, 1.685, 21.896], [6.253, 8.183, 23.475], [9.752, 8.183, 23.476], [8.594, 4.563, 12.018], [4.507, 3.172, 14.822], [4.725, 6.795, 16.397], [1.741, 3.74, 11.716], [7.744, 0.956, 14.648], [9.077, 5.943, 17.644], [0.53, 5.424, 12.748], [1.367, 10.348, 16.454], [4.867, 2.805, 19.744], [0.369, 2.216, 16.052], [2.849, 6.624, 14.654], [9.72, 9.15, 11.708], [5.788, 9.788, 14.11], [6.173, 10.537, 18.285], [8.113, 8.862, 13.553], [7.473, 6.454, 13.66], [8.511, 2.949, 13.572], [10.02, 7.76, 15.446], [2.668, 2.284, 15.883], [0.653, 5.982, 14.919]]}, "run_times": ["melt and quench of 2 cells with the learned potential PET-MAD, 64 runs (164 atoms): 2,066 to 4,894 s each on 4 vCPUs (AMD EPYC, Intel Xeon).", "r²SCAN relaxation in VASP, 127 runs (164 atoms): 2,316 to 6,812 s each on 16 vCPUs (AMD EPYC, Intel Xeon).", "HSE06 single point in VASP, 4 runs (164 atoms): 1,960 to 2,099 s each on 16 vCPUs (AMD EPYC)."]}